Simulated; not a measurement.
{"formula": "Na3AgO2", "space_group": "Ibam", "property": "point defect", "of": {"defect": "O vacancy"}, "method": {"name": "HSE06 supercell at one k-point, with the atoms held where r²SCAN left them after a search in PBEsol, and corrected for its size", "program": "VASP 6.6.1, with our DFT code for the band gap and the permittivities, and pydefect 0.10.1 for the correction", "known_error": "Seven anion vacancies' levels were 0.5 eV from measured ones on average."}, "notes": ["Charges from +2 to 0 were calculated, in a supercell of 60 atoms whose images lie 10.2 Å apart. There, at one mean-value k-point, away from Γ, VASP relaxed six defect structures with PBEsol, and then, with r²SCAN, the best at each charge that the defect held. A relaxation stops, often at its first step in the second functional, once it is predicted to gain under 4 meV more in the first or 8 meV in the second, and that gain is counted. One that runs out of steps may have up to 50 meV left. The size correction (after Kumagai and Oba) uses a static permittivity of 6.8 to 7.1 by axis.", "The remaining notes are on the crystal's structure and ground state.", "r²SCAN puts Cu's and Ag's filled d levels too high, so such a compound's gap is typically 0.8 to 1.5 eV too narrow, and can close."], "caution": "Some of these results are doubtful; see the notes after them.", "structure": {"cell": {"a": 5.432, "b": 10.843, "c": 5.882}, "sites": [["Na", "4a", 0, 0, 0.25], ["Na", "8g", 0, 0.2604, 0.25], ["Ag", "4d", 0.5, 0, 0], ["O", "8j", 0.2258, 0.1353, 0]], "relaxed_in": "r²SCAN", "starting_structure": "a measured one from the Crystallography Open Database"}, "values": {"host_band_gap_eV": 2.28, "stable_charges": [1, 0], "further_charges_may_be_stable": true, "transition_levels": [{"charges": "+1/0", "above_valence_band_eV": 0.85, "below_conduction_band_eV": 1.43}]}, "ground_state": {"method": "r²SCAN", "program": "our DFT code", "energy_above_hull_meV_per_atom": 0, "magnetic_order": "none"}, "notes_on_the_results": {"notes": ["VASP then ran HSE06 on three of the defect's structures and on the perfect cell, with the atoms held. Those are the states that were stable in r²SCAN or might become so, and the hybrid hasn't tested any other charge. The valence-band top is the perfect cell's highest level, moved by r²SCAN's step from its k-point to the true top, and the gap of 2.3 eV is HSE06's by our DFT code.", "As the Fermi level rises through the gap, the defect's charge goes from +1 to 0. (+1/0) lies 0.85 eV above the valence-band top and 1.43 eV below the conduction-band bottom. No negative state was found to be stable in the gap.", "Counting from the valence-band top, the study from r²SCAN's energies, in the same gap, has (+1/0) at 0.84 eV.", "At a charge of +1, with one unpaired electron, its nearest Ag (at first 2.09 Å away) moves about 0.1 Å inwards, and its 6 nearest Na (at first 2.35 to 2.41 Å away) move about 0.2 Å outwards. At a charge of 0, its nearest Ag (at first 2.09 Å away) moves about 0.25 Å inwards, and its 6 nearest Na (at first 2.35 to 2.41 Å away) move about 0.15 Å outwards.", "No run was made at a negative charge, since the search stops where PBEsol shows no level of the defect's own for more electrons, so such a state isn't ruled out.", "The remaining notes are on the crystal's structure and ground state.", "Learned potentials relaxed some other structures of this formula and put them higher, and DFT didn't calculate them, so one may still be lower."]}, "run_times": {"this_property": ["Our DFT code, r²SCAN single point (12 atoms, 72 k-points): 8 s on 4 vCPUs (AMD EPYC).", "Our DFT code, HSE06 single point with band energies (12 atoms, 75 k-points, bands at 1 k-point): 37 s on 16 vCPUs (AMD EPYC).", "Our DFT code, r²SCAN single point with band energies (12 atoms, 135 k-points, bands at 4 k-points): 12 s on 4 vCPUs (AMD EPYC).", "Our DFT code, r²SCAN DFPT Γ-point phonons, permittivity and Born charges with their ground state (12 atoms, 96 k-points, further k-points of its own for the field's response): 38 s on 16 vCPUs (AMD EPYC).", "pydefect, finite-size charge corrections, 8 runs: 2 to 3 s each on 4 vCPUs, summing to 17 s.", "Its runs, timed or not, include those on the perfect crystal, and the semilocal search for the defect's structures."]}}